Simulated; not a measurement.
{"material": "GaN with Ca on 16.7% of the cation sites and Hf on 16.7% of the cation sites, stress-free", "wanted": "its permittivity, stiffness and piezoelectric constants", "series": ["GaN with 8 X on cation sites and 8 Hf on cation sites, in a cell of 48 formula units, stress-free: the element X changes", "GaN with 8 Ca on cation sites and 8 X on cation sites, in a cell of 48 formula units, stress-free: the element X changes", "GaN with n Ca on cation sites and n Hf on cation sites, in a cell of 48 formula units, stress-free: the number n changes"], "method": "Plane-wave PAW DFT in our DFT code, at 0 K, in a neutral periodic cell of 48 formula units, Ga32Ca8Hf8N48, with a smooth cutoff centred at 570 eV (510 in HSE06). Structures were searched with the learned potential PET-MAD, and relaxed on the forces of r²SCAN+rVV10. The cations are in one fixed quasi-random arrangement. The cell's a and c are relaxed, and it keeps its hexagonal shape. Values in r²SCAN, PBEsol, LDA and HSE06 are each relaxed again in that functional, on its own lattice. Gaps are between the last filled and the first empty level on four k-points that include Γ, after a search for lower electronic states. Optical permittivities and Born charges are by perturbation theory, on k-points that our DFT code refines. The ions' harmonic response, the stiffness and the Berry phases are by finite differences on a shifted 2×2×2 k-mesh, and in HSE06 on those four points.", "definitions": "Permittivities are relative and at fixed strain, stiffnesses are at fixed field, and piezoelectric constants are the proper ones. All are those of one domain, with no part from moving walls, hopping defects or a change of phase. Axis 3 is c, from a cation to the anion that it bonds along c, and the tensors are averaged about it. d33f = e33/C33 and e31f = e31 − e33·C13/C33 are a clamped film's, kt² = e33²/(e33² + ε₀·ε33·C33), and the sound speed is the longitudinal one at open circuit. The effective polar frequency is that at which one vibration with all the Born charges' strength would give the ions' part of the permittivity. The shifts are means along axis 3, for a field or a strain along it, and linearity is tested only there. Coordinations are Hoppe's effective ones.", "known_errors": ["Mean errors of r²SCAN+rVV10 against measurements at room temperature, with marks that were set beforehand: undoped wurtzites' stiffness, 5% on 15 values (mark 10%); undoped wurtzites' piezoelectric constants, 17% on 6 values (mark 20%); undoped wurtzites' static permittivity, 8% on 5 values (mark 15%); d33 in wurtzite alloys other than AlScN, 57% on 4 values (mark 30%), which misses; their gain in d33, 37% on 6 changes with doping (mark 50%); wurtzites' optical permittivity, 12% on 11 values (mark 10%) and 37% on 5 changes with doping (mark 50%), which misses.", "For GaN alone, the sizes were off by these amounts: static permittivity +0 to +1% (2 values); stiffness −2 to +5% (5 values); optical permittivity +1% (1 value).", "Most alloys' measured values are films' or resonators', and laboratories differ by up to about half, so that error may not all be the method's. Strained films, GaN's piezoelectric constants and hosts other than AlN, GaN and ZnO weren't checked against measurements.", "Against denser k-meshes, in three alloys, the semilocal permittivities, stiffnesses and e33 moved by 0.2% at most, and the shears' e by under 2%.", "In 8 polar cells VASP, along our DFT code's patterns of shifts, differed on average by 12.6% in the ions' part of ε33, 1.2% in e33 and 0.3% in C33.", "In 12 nitride alloys, the standard deviation between two or three quasi-random arrangements was 0 to 8% in e33, 1 to 12% in d33f and 0 to 5% in ε33."], "phases": {"wurtzite": {"static_permittivity_33": {"r²SCAN+rVV10": 13.45, "r²SCAN": 13.72, "PBEsol": 14.26, "LDA": 13.7, "HSE06": 13.61}, "static_permittivity_11": {"r²SCAN+rVV10": 11.01, "r²SCAN": 11.08, "PBEsol": 11.68, "LDA": 11.35, "HSE06": 10.65}, "optical_permittivity_33": {"r²SCAN+rVV10": 5.91, "r²SCAN": 5.88, "PBEsol": 6.49, "LDA": 6.38, "HSE06": 5.48}, "optical_permittivity_11": {"r²SCAN+rVV10": 5.79, "r²SCAN": 5.76, "PBEsol": 6.33, "LDA": 6.24, "HSE06": 5.37}, "e33_C_per_m2": {"r²SCAN+rVV10": 1.42, "r²SCAN": 1.29, "PBEsol": 1.39, "LDA": 1.51, "HSE06": 1.28}, "e31_C_per_m2": {"r²SCAN+rVV10": -0.59, "r²SCAN": -0.56, "PBEsol": -0.56, "LDA": -0.6, "HSE06": -0.59}, "e15_C_per_m2": {"r²SCAN+rVV10": -0.3, "r²SCAN": -0.27, "PBEsol": -0.29, "LDA": -0.32, "HSE06": -0.27}, "d33_pm_per_V": {"r²SCAN+rVV10": 11.5, "r²SCAN": 10.3, "PBEsol": 12.0, "LDA": 12.6, "HSE06": 10.1}, "d31_pm_per_V": {"r²SCAN+rVV10": -5.0, "r²SCAN": -4.6, "PBEsol": -5.2, "LDA": -5.5, "HSE06": -4.5}, "d15_pm_per_V": {"r²SCAN+rVV10": -4.5, "r²SCAN": -4.1, "PBEsol": -4.7, "LDA": -4.9, "HSE06": -3.9}, "d33f_pm_per_V": {"r²SCAN+rVV10": 6.39, "r²SCAN": 5.85, "PBEsol": 6.61, "LDA": 6.8, "HSE06": 5.76}, "e31f_C_per_m2": {"r²SCAN+rVV10": -1.31, "r²SCAN": -1.19, "PBEsol": -1.28, "LDA": -1.4, "HSE06": -1.21}, "thickness_coupling_kt2_percent": {"r²SCAN+rVV10": 7.1, "r²SCAN": 5.9, "PBEsol": 6.8, "LDA": 7.8, "HSE06": 5.8}, "C33_GPa": {"r²SCAN+rVV10": 222, "r²SCAN": 221, "PBEsol": 210, "LDA": 221, "HSE06": 222}, "C11_GPa": {"r²SCAN+rVV10": 248, "r²SCAN": 246, "PBEsol": 236, "LDA": 250, "HSE06": 251}, "C12_GPa": {"r²SCAN+rVV10": 126, "r²SCAN": 121, "PBEsol": 120, "LDA": 130, "HSE06": 122}, "C13_GPa": {"r²SCAN+rVV10": 113, "r²SCAN": 108, "PBEsol": 108, "LDA": 118, "HSE06": 108}, "C44_GPa": {"r²SCAN+rVV10": 66, "r²SCAN": 67, "PBEsol": 63, "LDA": 65, "HSE06": 70}, "sound_speed_along_c_km_per_s": {"r²SCAN+rVV10": 6.17, "r²SCAN": 6.14, "PBEsol": 5.99, "LDA": 6.1, "HSE06": 6.15}, "gap_eV": {"r²SCAN+rVV10": 1.67, "r²SCAN": 1.67, "PBEsol": 1.27, "LDA": 1.44, "HSE06": 2.44}, "lattice_constants_A": {"r²SCAN+rVV10": [3.348, 5.286], "r²SCAN": [3.355, 5.303], "PBEsol": [3.349, 5.29], "LDA": [3.318, 5.238], "HSE06": [3.357, 5.299]}, "what_explains_them_in_r²SCAN+rVV10": {"c_over_a": 1.579, "mean_u": 0.3856, "least_and_most_buckling_of_a_column_A": [0.3, 0.75], "volume_per_cation_site_A3": 25.65, "density_g_per_cm3": 6.274, "by_element": {"Ga": {"coordination": 3.9, "bond_A": 1.962, "bader_charge_e": 1.63, "born_charge_11_33_e": [2.72, 2.8], "shift_against_N_pm_per_MV_per_cm": 0.32, "shift_against_N_pm_per_percent_of_strain": 0.7}, "Ca": {"coordination": 4.0, "bond_A": 2.287, "bader_charge_e": 1.45, "born_charge_11_33_e": [2.19, 2.3], "shift_against_N_pm_per_MV_per_cm": 0.49, "shift_against_N_pm_per_percent_of_strain": 2.61}, "Hf": {"coordination": 4.0, "bond_A": 2.048, "bader_charge_e": 2.31, "born_charge_11_33_e": [3.48, 3.84], "shift_against_N_pm_per_MV_per_cm": 0.4, "shift_against_N_pm_per_percent_of_strain": 1.89}, "N": {"coordination": 3.6, "bond_A": 1.994, "bader_charge_e": -1.71, "born_charge_11_33_e": [-2.76, -2.89]}}, "largest_shear_stress_that_the_held_shape_leaves_GPa": 0.8, "effective_polar_frequency_11_33_per_cm": [494, 429], "ions'_part_of_the_permittivity_33": {"linear": 7.54, "between fields of ±1 MV/cm": 7.55}, "with_the_ions_clamped": {"e33_C_per_m2": -0.79, "C33_GPa": 357}, "ions'_part_of_e33_C_per_m2": {"linear": 2.21, "between strains of ±0.5%": 2.2}}}}, "changes": {"from": "GaN, stress-free", "the wurtzite phase's static permittivity along c": {"r²SCAN+rVV10": 2.91, "r²SCAN": 3.09, "PBEsol": 3.07, "LDA": 3.0, "HSE06": 3.33, "methods_agree_on_the_sign": "yes"}, "the wurtzite phase's e33, in C/m²": {"r²SCAN+rVV10": 0.63, "r²SCAN": 0.56, "PBEsol": 0.64, "LDA": 0.7, "HSE06": 0.51, "methods_agree_on_the_sign": "yes"}, "the wurtzite phase's d33 with its plane clamped, in pm/V": {"r²SCAN+rVV10": 4.43, "r²SCAN": 4.03, "PBEsol": 4.65, "LDA": 4.82, "HSE06": 3.84, "methods_agree_on_the_sign": "yes"}, "the wurtzite phase's thickness coupling kt², in %": {"r²SCAN+rVV10": 5.5, "r²SCAN": 4.5, "PBEsol": 5.3, "LDA": 6.1, "HSE06": 4.2, "methods_agree_on_the_sign": "yes"}, "the wurtzite phase's C33, in GPa": {"r²SCAN+rVV10": -182, "r²SCAN": -178, "PBEsol": -172, "LDA": -188, "HSE06": -179, "methods_agree_on_the_sign": "yes"}}, "r²SCAN+rVV10_structure_of_the_wurtzite_phase": {"cell_A": [[10.043, 0.0, 0.0], [0.0, 11.597, 0.0], [0.0, 0.0, 10.572]], "fractional_positions": {"Ga": "0.9981 0.0089 0.9963; 0.1690 0.2419 0.0008; 0.0020 0.1569 0.2490; 0.9945 0.0068 0.5036; 0.1563 0.2579 0.5031; 0.9972 0.1716 0.7486; 0.1624 0.4164 0.7449; 0.9855 0.6707 0.2614; 0.1581 0.9279 0.2572; 0.9932 0.4969 0.5134; 0.9907 0.6686 0.7419; 0.1600 0.9183 0.7488; 0.3298 0.1648 0.2608; 0.5076 0.4072 0.2616; 0.5095 0.2491 0.5011; 0.3344 0.4972 0.0160; 0.5042 0.7406 0.9975; 0.5126 0.9230 0.2614; 0.5185 0.7533 0.5037; 0.5072 0.9041 0.7462; 0.8356 0.2452 0.9926; 0.6715 0.1580 0.2585; 0.6742 0.9979 0.5058; 0.8348 0.2444 0.5038; 0.6719 0.1666 0.7413; 0.8324 0.4121 0.7452; 0.6594 0.4945 0.9973; 0.8341 0.9222 0.2597; 0.6784 0.4996 0.5061; 0.8299 0.7563 0.5101; 0.6730 0.6644 0.7460; 0.8416 0.9272 0.7477", "Ca": "0.1648 0.4043 0.2392; 0.3374 0.9946 0.0006; 0.3395 0.0013 0.4853; 0.3293 0.1592 0.7338; 0.5063 0.4186 0.7467; 0.3349 0.6831 0.7634; 0.6660 0.0050 0.9881; 0.8183 0.7601 0.9818", "Hf": "0.9952 0.4969 0.9859; 0.1486 0.7550 0.0113; 0.1558 0.7521 0.4951; 0.5021 0.2547 0.0081; 0.3383 0.6730 0.2352; 0.3307 0.4972 0.4933; 0.8327 0.4085 0.2491; 0.6720 0.6662 0.2515", "N": "0.9956 0.9979 0.1880; 0.1653 0.2184 0.1824; 0.9975 0.1683 0.4363; 0.1509 0.4234 0.4514; 0.0041 0.0103 0.6865; 0.1404 0.2632 0.6847; 0.0027 0.1738 0.9370; 0.1736 0.4141 0.9540; 0.9783 0.5153 0.1798; 0.1501 0.7538 0.2098; 0.9841 0.6590 0.4466; 0.1368 0.9145 0.4363; 0.9956 0.5012 0.7022; 0.1382 0.7585 0.6831; 0.0066 0.6595 0.9268; 0.1459 0.9121 0.9366; 0.3372 0.9953 0.2296; 0.5055 0.2448 0.2070; 0.3295 0.2020 0.4411; 0.5175 0.4180 0.4467; 0.3339 0.9636 0.6999; 0.5214 0.2393 0.6762; 0.3360 0.1843 0.9483; 0.4920 0.4229 0.9659; 0.3578 0.5014 0.2089; 0.5113 0.7592 0.1909; 0.3400 0.6743 0.4364; 0.5322 0.9040 0.4390; 0.3109 0.5000 0.6789; 0.5272 0.7473 0.6789; 0.3238 0.6653 0.9977; 0.5062 0.8839 0.9261; 0.6721 0.0007 0.2061; 0.8364 0.2404 0.1844; 0.6739 0.1642 0.4415; 0.8370 0.4119 0.4432; 0.6725 0.9999 0.6921; 0.8357 0.2505 0.6879; 0.6706 0.1925 0.9256; 0.8223 0.4119 0.9387; 0.6652 0.4924 0.1908; 0.8343 0.7580 0.2059; 0.6766 0.6624 0.4431; 0.8375 0.9181 0.4478; 0.6962 0.5102 0.6827; 0.8333 0.7562 0.6969; 0.6427 0.6443 0.9316; 0.8542 0.9367 0.9235"}}, "run_times": ["one phase's search with PET-MAD, and its r²SCAN+rVV10 relaxations in our DFT code, 2 runs (96 atoms): 206 to 270 s each on 8 vCPUs (AMD EPYC).", "r²SCAN+rVV10 relaxations and responses to fields and strains, for 1 phase, in our DFT code (96 atoms): 154 s on one H200.", "the phases relaxed again in r²SCAN, in our DFT code, with steps from PET-MAD (96 atoms): 59 s on 8 vCPUs (AMD EPYC).", "r²SCAN relaxations and responses to fields and strains, for 1 phase, in our DFT code (96 atoms): 105 s on one H200.", "the phases relaxed again in PBEsol, in our DFT code, with steps from PET-MAD (96 atoms): 53 s on 8 vCPUs (AMD EPYC).", "PBEsol relaxations and responses to fields and strains, for 1 phase, in our DFT code (96 atoms): 91 s on one H200.", "the phases relaxed again in LDA, in our DFT code, with steps from PET-MAD (96 atoms): 59 s on 8 vCPUs (AMD EPYC).", "LDA relaxations and responses to fields and strains, for 1 phase, in our DFT code (96 atoms): 72 s on one H200.", "HSE06 relaxations and responses to fields and strains, for 1 phase, in our DFT code (96 atoms): 260 s on one H200."]}